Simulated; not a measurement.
{"formula": "CaAsS3", "space_group": "P2_1/c", "property": "Bader charges", "method": {"name": "r²SCAN, with Bader's analysis of the density", "program": "our DFT code", "known_error": "In our tests on over 100 crystals, our DFT code's and VASP's mean charges of an element differed by 0.01 e in the median, and by about 0.3 e at most, in perchlorates, where our DFT code's match a calculation with all the electrons."}, "notes": ["A Bader charge is not an oxidation state: in a salt it's usually smaller, and in an alloy it also counts how the atoms share the space.", "Our own script averages the atoms' charges, and gives any maximum of the density on a bond between two like atoms of a non-metal or metalloid to those atoms.", "The remaining notes are on the crystal's structure and ground state.", "The gap in r²SCAN is typically 20 to 30% too narrow, by our tests."], "structure": {"cell": {"a": 6.731, "b": 7.373, "c": 11.407, "beta": 123.82}, "sites": [["Ca", "4e", 0.2137, 0.1201, 0.2565], ["As", "4e", 0.1474, 0.6151, 0.0712], ["S", "4e", 0.0791, 0.1813, 0.9255], ["S", "4e", 0.2822, 0.7032, 0.9485], ["S", "4e", 0.406, 0.0152, 0.767]], "relaxed_in": "r²SCAN", "starting_structure": "a calculated one from the Alexandria database"}, "values": {"mean_charges_e": {"Ca": 1.58, "As": 0.93, "S": -0.83}, "mean_basin_volumes_Å3": {"Ca": 14.3, "As": 14.8, "S": 29.5}}, "ground_state": {"method": "r²SCAN", "program": "our DFT code", "energy_above_hull_meV_per_atom": 53, "magnetic_order": "none"}, "run_times": {"this_property": ["Our DFT code, r²SCAN single point with Bader charges (20 atoms, 90 k-points): 12 s on 16 vCPUs (AMD EPYC)."]}}